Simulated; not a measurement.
{"material": "Ga(010) on Mo₂C(110) (ζ-Fe₂N structure)", "family": "metal films on ceramics with which they would react", "design": {"metal": "Ga(010)", "substrate": "Mo2C(110)"}, "interface": "Ga(010) on Mo₂C(110) (ζ-Fe₂N structure)", "metal_structure": "α-gallium", "model": "A clean film on a clean face, at 0 K. It is strained to a common cell with at least six of its atoms to a layer, and never to a smaller one or a multiple of that, even where the two lattices match, so it usually meets the face at many different sites. The work of adhesion is the work to part them, or twice the metal's surface energy if that is less. The contact angle follows from it by the Young–Dupré equation.", "method": "r²SCAN+rVV10 with PAW at 450 eV, in the DFT code. The learned potential PET-MAD searched for the face's reconstruction and the film's placing, and DFT relaxed the lowest that it found, with the ceramic's lower half held and the film's outer layers rigid. There is no dipole correction. Each material's crystal and surface energy, and an insulator's band edges, were calculated once beforehand, and aren't among this design's timed runs.", "check_against_measurements": {"summary": "This method failed its check. On 45 pairs that would react, changes in the work of adhesion were 1.3 J/m² from those of liquid drops, mostly read at second hand, where 0.45 was allowed and predicting none gives 0.94. Under half of the large changes had the right sign. The drops' works were divided by 0.78, for temperature. A real drop lies on the products of its reaction, while this film lies on the unreacted crystal. The angle was not scored, and the height and any barrier are unchecked.", "properties": {}}, "caution": "Some of these results are doubtful; see the notes after them.", "work_of_adhesion_J_per_m2": 2.64, "work_to_part_J_per_m2": 3.49, "work_to_part_before_sides_relax_J_per_m2": 4.28, "work_to_part_by_PET_MAD_J_per_m2": 2.93, "given_back_as_sides_relax_J_per_m2": {"film": 0.28, "ceramic": 0.51}, "contact_angle_degrees": 0, "metal_surface_energy_J_per_m2": 1.32, "ceramic_surface_energy_mean_of_both_faces_J_per_m2": 3.33, "first_layer_above_highest_ceramic_atom_angstrom": 1.14, "first_layer_to_nearest_ceramic_atom": {"Ga–Mo": {"least_angstrom": 2.52, "mean_angstrom": 2.63, "film_atoms": 12, "film_atoms_near_the_least": 12, "near_means_within_angstrom": 0.35}, "Ga–C": {"least_angstrom": 2.09, "mean_angstrom": 2.84, "film_atoms": 12, "film_atoms_near_the_least": 4, "near_means_within_angstrom": 0.35}}, "in_the_top_angstrom_of_a_cell_of_the_bare_face": "4 Mo and 2 C", "area_angstrom2": 119.5, "film_principal_strains": [0.0363, -0.0405], "angle_as_laid_between_film_shortest_in_plane_bond_and_face_shortest_repeat_degrees": 0.3, "k_mesh": [3, 2, 1], "crystals": ["Mo₂C is indexed in Pbcn, with a = 4.718 Å, b = 6.040 Å, c = 5.197 Å, as DFT relaxed it. It started from the Materials Project's entry mp-1552, which PET-MAD relaxed first.", "Ga is indexed in Cmce, with a = 4.461 Å, b = 7.564 Å, c = 4.491 Å, as DFT relaxed it."], "structure_relaxed_by_PET_MAD": {"cell_angstrom": [[-7.664, 5.197, 0.0], [-7.664, -10.395, 0.0], [0.0, 0.0, 31.478]], "elements": ["Mo", "Mo", "Mo", "Mo", "Mo", "Mo", "Mo", "Mo", "Mo", "Mo", "Mo", "Mo", "C", "C", "C", "C", "C", "C", "C", "C", "C", "C", "C", "C", "Mo", "Mo", "Mo", "Mo", "Mo", "Mo", "Mo", "Mo", "Mo", "Mo", "Mo", "Mo", "Mo", "Mo", "Mo", "Mo", "Mo", "Mo", "Mo", "Mo", "Mo", "Mo", "Mo", "Mo", "C", "C", "C", "C", "C", "C", "C", "C", "C", "C", "C", "C", "Mo", "Mo", "Mo", "Mo", "Mo", "Mo", "Mo", "Mo", "Mo", "Mo", "Mo", "Mo", "Mo", "Mo", "Mo", "Mo", "Mo", "Mo", "Mo", "Mo", "Mo", "Mo", "Mo", "Mo", "C", "C", "C", "C", "C", "C", "C", "C", "C", "C", "C", "C", "Mo", "Mo", "Mo", "Mo", "Mo", "Mo", "Mo", "Mo", "Mo", "Mo", "Mo", "Mo", "Ga", "Ga", "Ga", "Ga", "Ga", "Ga", "Ga", "Ga", "Ga", "Ga", "Ga", "Ga", "Ga", "Ga", "Ga", "Ga", "Ga", "Ga", "Ga", "Ga", "Ga", "Ga", "Ga", "Ga", "Ga", "Ga", "Ga", "Ga", "Ga", "Ga", "Ga", "Ga", "Ga", "Ga", "Ga", "Ga", "Ga", "Ga", "Ga", "Ga", "Ga", "Ga", "Ga", "Ga", "Ga", "Ga", "Ga", "Ga", "Ga", "Ga", "Ga", "Ga", "Ga", "Ga", "Ga", "Ga", "Ga", "Ga", "Ga", "Ga", "Ga", "Ga", "Ga", "Ga", "Ga", "Ga", "Ga", "Ga", "Ga", "Ga", "Ga", "Ga"], "positions_angstrom": [[-11.03, -2.988, 5.5], [-3.366, 2.209, 5.5], [-3.366, -2.988, 5.5], [-14.864, -4.809, 5.5], [-7.199, 0.388, 5.5], [-7.199, -4.809, 5.5], [-8.489, -2.085, 6.356], [-8.489, -7.283, 6.356], [-8.489, 3.112, 6.356], [-4.656, -5.712, 6.356], [-12.32, -5.712, 6.356], [-4.656, -0.514, 6.356], [-10.36, -1.188, 5.951], [-10.36, -6.386, 5.951], [-2.696, -1.188, 5.951], [-6.528, -6.607, 5.952], [-6.528, 3.788, 5.952], [-6.528, -1.41, 5.952], [-7.717, -3.892, 7.166], [-7.717, -9.089, 7.166], [-7.717, 1.306, 7.166], [-11.549, -3.905, 7.166], [-3.885, 1.293, 7.166], [-3.885, -3.905, 7.166], [-9.634, -4.823, 7.127], [-1.97, 0.374, 7.127], [-9.634, 0.374, 7.127], [-13.467, -2.974, 7.127], [-5.802, 2.224, 7.127], [-5.802, -2.974, 7.127], [-6.932, -5.63, 8.102], [-14.597, -5.63, 8.102], [-6.932, -0.432, 8.102], [-10.766, -2.167, 8.102], [-10.766, -7.365, 8.102], [-3.101, -2.167, 8.102], [-8.235, -2.992, 8.992], [-8.235, -8.189, 8.992], [-8.235, 2.206, 8.992], [-12.068, -4.805, 8.992], [-4.404, 0.393, 8.992], [-4.404, -4.805, 8.992], [-5.556, -7.382, 9.909], [-5.556, 3.013, 9.909], [-5.556, -2.185, 9.909], [-9.388, -0.414, 9.909], [-9.388, -5.612, 9.909], [-1.724, -0.414, 9.909], [-7.485, -6.497, 9.95], [-7.485, 3.898, 9.95], [-7.485, -1.299, 9.95], [-11.317, -1.299, 9.95], [-11.317, -6.497, 9.95], [-3.652, -1.299, 9.95], [-12.479, -3.904, 10.865], [-4.814, 1.299, 10.863], [-4.814, -3.899, 10.851], [-8.648, -3.899, 10.857], [-8.637, -9.095, 10.849], [-8.647, 1.311, 10.86], [-14.394, -4.8, 10.905], [-6.74, 0.402, 10.908], [-6.737, -4.796, 10.908], [-10.573, -2.999, 10.911], [-10.564, -8.198, 10.899], [-2.907, -3.002, 10.899], [-11.744, -0.4, 11.802], [-11.739, -5.606, 11.823], [-4.094, -0.419, 11.794], [-7.932, -2.187, 11.803], [-7.893, -7.395, 11.797], [-7.906, 3.012, 11.824], [-12.936, -3.016, 12.738], [-5.263, 2.208, 12.729], [-5.295, -2.968, 12.699], [-9.131, -4.821, 12.709], [-1.41, 0.346, 12.69], [-9.128, 0.436, 12.73], [-6.461, -5.558, 13.652], [-14.093, -5.611, 13.756], [-6.506, -0.366, 13.675], [-10.321, -2.25, 13.652], [-10.276, -7.413, 13.609], [-2.643, -2.182, 13.751], [-12.224, -1.288, 13.695], [-12.186, -6.518, 13.749], [-4.596, -1.292, 13.69], [-8.43, -1.295, 13.686], [-8.369, -6.493, 13.696], [-8.369, 3.883, 13.746], [-9.511, -3.946, 14.586], [-9.487, -9.124, 14.468], [-9.54, 1.332, 14.651], [-13.306, -3.898, 14.656], [-5.687, 1.304, 14.562], [-5.686, -3.853, 14.573], [-7.646, -3.056, 14.489], [-7.556, -8.233, 14.482], [-7.618, 2.152, 14.598], [-11.431, -4.784, 14.602], [-3.747, 0.406, 14.482], [-3.798, -4.714, 14.493], [-8.979, -0.438, 15.496], [-8.764, -5.607, 15.565], [-1.066, -0.285, 15.588], [-12.665, -2.157, 15.541], [-4.74, 2.793, 15.601], [-5.229, -2.118, 15.534], [-8.212, 2.739, 17.179], [-11.971, 5.65, 17.024], [-11.214, -0.21, 17.01], [-15.146, 2.829, 17.016], [-14.839, -2.38, 17.001], [-18.693, -0.42, 17.087], [-10.606, 3.36, 16.512], [-14.438, 5.531, 16.499], [-14.01, 0.222, 16.485], [-17.944, 2.431, 16.475], [-17.436, -2.91, 16.296], [-21.576, -0.573, 16.46], [-5.986, 2.447, 18.258], [-9.923, 5.265, 18.375], [-8.917, -0.648, 18.307], [-12.797, 1.619, 18.24], [-12.566, -4.252, 18.487], [-16.454, -1.266, 18.546], [-10.105, 1.643, 18.465], [-13.37, 4.13, 18.541], [-12.638, -1.769, 18.351], [-16.643, 1.253, 18.303], [-15.149, -4.59, 18.261], [-18.708, -2.682, 18.482], [-10.395, 2.276, 20.771], [-14.227, 4.875, 20.771], [-12.95, -1.189, 20.771], [-16.782, 1.41, 20.771], [-15.504, -4.654, 20.771], [-19.337, -2.055, 20.771], [-10.382, 4.866, 20.771], [-14.214, 7.465, 20.771], [-12.937, 1.401, 20.771], [-16.769, 4.0, 20.771], [-15.492, -2.064, 20.771], [-19.324, 0.535, 20.771], [-8.479, 0.977, 22.196], [-12.311, 3.576, 22.196], [-11.034, -2.488, 22.196], [-14.866, 0.111, 22.196], [-13.588, -5.953, 22.196], [-17.42, -3.354, 22.196], [-8.466, 3.567, 22.196], [-12.298, 6.166, 22.196], [-11.021, 0.102, 22.196], [-14.853, 2.701, 22.196], [-13.575, -3.363, 22.196], [-17.408, -0.764, 22.196], [-9.117, 4.009, 24.553], [-12.95, 6.607, 24.553], [-11.672, 0.544, 24.553], [-15.504, 3.142, 24.553], [-14.227, -2.921, 24.553], [-18.059, -0.322, 24.553], [-11.659, 3.134, 24.553], [-15.492, 5.732, 24.553], [-14.214, -0.331, 24.553], [-18.046, 2.268, 24.553], [-16.769, -3.796, 24.553], [-20.601, -1.198, 24.553], [-7.201, 2.709, 25.978], [-11.034, 5.308, 25.978], [-9.756, -0.756, 25.978], [-13.588, 1.843, 25.978], [-12.311, -4.221, 25.978], [-16.143, -1.622, 25.978], [-9.743, 1.834, 25.978], [-13.575, 4.433, 25.978], [-12.298, -1.631, 25.978], [-16.13, 0.968, 25.978], [-14.853, -5.096, 25.978], [-18.685, -2.497, 25.978]]}, "structure_relaxed_by_DFT": {"cell_angstrom": [[-7.664, 5.197, 0.0], [-7.664, -10.395, 0.0], [0.0, 0.0, 31.478]], "elements": ["Mo", "Mo", "Mo", "Mo", "Mo", "Mo", "Mo", "Mo", "Mo", "Mo", "Mo", "Mo", "C", "C", "C", "C", "C", "C", "C", "C", "C", "C", "C", "C", "Mo", "Mo", "Mo", "Mo", "Mo", "Mo", "Mo", "Mo", "Mo", "Mo", "Mo", "Mo", "Mo", "Mo", "Mo", "Mo", "Mo", "Mo", "Mo", "Mo", "Mo", "Mo", "Mo", "Mo", "C", "C", "C", "C", "C", "C", "C", "C", "C", "C", "C", "C", "Mo", "Mo", "Mo", "Mo", "Mo", "Mo", "Mo", "Mo", "Mo", "Mo", "Mo", "Mo", "Mo", "Mo", "Mo", "Mo", "Mo", "Mo", "Mo", "Mo", "Mo", "Mo", "Mo", "Mo", "C", "C", "C", "C", "C", "C", "C", "C", "C", "C", "C", "C", "Mo", "Mo", "Mo", "Mo", "Mo", "Mo", "Mo", "Mo", "Mo", "Mo", "Mo", "Mo", "Ga", "Ga", "Ga", "Ga", "Ga", "Ga", "Ga", "Ga", "Ga", "Ga", "Ga", "Ga", "Ga", "Ga", "Ga", "Ga", "Ga", "Ga", "Ga", "Ga", "Ga", "Ga", "Ga", "Ga", "Ga", "Ga", "Ga", "Ga", "Ga", "Ga", "Ga", "Ga", "Ga", "Ga", "Ga", "Ga", "Ga", "Ga", "Ga", "Ga", "Ga", "Ga", "Ga", "Ga", "Ga", "Ga", "Ga", "Ga", "Ga", "Ga", "Ga", "Ga", "Ga", "Ga", "Ga", "Ga", "Ga", "Ga", "Ga", "Ga", "Ga", "Ga", "Ga", "Ga", "Ga", "Ga", "Ga", "Ga", "Ga", "Ga", "Ga", "Ga"], "positions_angstrom": [[-11.03, -2.988, 5.5], [-3.366, 2.209, 5.5], [-3.366, -2.988, 5.5], [-14.864, -4.809, 5.5], [-7.199, 0.388, 5.5], [-7.199, -4.809, 5.5], [-8.489, -2.085, 6.356], [-8.489, -7.283, 6.356], [-8.489, 3.112, 6.356], [-4.656, -5.712, 6.356], [-12.32, -5.712, 6.356], [-4.656, -0.514, 6.356], [-10.36, -1.188, 5.951], [-10.36, -6.386, 5.951], [-2.696, -1.188, 5.951], [-6.528, -6.607, 5.952], [-6.528, 3.788, 5.952], [-6.528, -1.41, 5.952], [-7.717, -3.892, 7.166], [-7.717, -9.089, 7.166], [-7.717, 1.306, 7.166], [-11.549, -3.905, 7.166], [-3.885, 1.293, 7.166], [-3.885, -3.905, 7.166], [-9.634, -4.823, 7.127], [-1.97, 0.374, 7.127], [-9.634, 0.374, 7.127], [-13.467, -2.974, 7.127], [-5.802, 2.224, 7.127], [-5.802, -2.974, 7.127], [-6.932, -5.63, 8.102], [-14.597, -5.63, 8.102], [-6.932, -0.432, 8.102], [-10.766, -2.167, 8.102], [-10.766, -7.365, 8.102], [-3.101, -2.167, 8.102], [-8.235, -2.992, 8.992], [-8.235, -8.189, 8.992], [-8.235, 2.206, 8.992], [-12.068, -4.805, 8.992], [-4.404, 0.393, 8.992], [-4.404, -4.805, 8.992], [-5.556, -7.382, 9.909], [-5.556, 3.013, 9.909], [-5.556, -2.185, 9.909], [-9.388, -0.414, 9.909], [-9.388, -5.612, 9.909], [-1.724, -0.414, 9.909], [-7.485, -6.497, 9.95], [-7.485, 3.898, 9.95], [-7.485, -1.299, 9.95], [-11.317, -1.299, 9.95], [-11.317, -6.497, 9.95], [-3.652, -1.299, 9.95], [-12.481, -3.912, 10.867], [-4.812, 1.294, 10.865], [-4.813, -3.903, 10.857], [-8.647, -3.892, 10.855], [-8.643, -9.096, 10.862], [-8.645, 1.32, 10.863], [-14.412, -4.788, 10.892], [-6.749, 0.421, 10.876], [-6.744, -4.781, 10.883], [-10.583, -3.016, 10.882], [-10.574, -8.215, 10.88], [-2.918, -3.014, 10.89], [-11.751, -0.409, 11.811], [-11.752, -5.619, 11.815], [-4.098, -0.421, 11.804], [-7.938, -2.178, 11.802], [-7.902, -7.39, 11.801], [-7.906, 3.019, 11.822], [-13.002, -3.005, 12.716], [-5.314, 2.203, 12.71], [-5.347, -2.967, 12.694], [-9.172, -4.818, 12.688], [-1.481, 0.352, 12.707], [-9.175, 0.414, 12.705], [-6.493, -5.57, 13.599], [-14.14, -5.627, 13.736], [-6.531, -0.382, 13.632], [-10.345, -2.233, 13.592], [-10.303, -7.406, 13.589], [-2.677, -2.197, 13.716], [-12.254, -1.3, 13.7], [-12.222, -6.524, 13.729], [-4.608, -1.292, 13.69], [-8.454, -1.288, 13.694], [-8.396, -6.492, 13.685], [-8.419, 3.886, 13.758], [-9.569, -3.936, 14.554], [-9.536, -9.137, 14.514], [-9.58, 1.296, 14.606], [-13.364, -3.903, 14.641], [-5.73, 1.302, 14.548], [-5.74, -3.848, 14.556], [-7.699, -3.053, 14.496], [-7.61, -8.239, 14.498], [-7.657, 2.136, 14.563], [-11.484, -4.772, 14.563], [-3.799, 0.399, 14.521], [-3.849, -4.718, 14.504], [-8.997, -0.436, 15.491], [-8.8, -5.596, 15.508], [-1.097, -0.307, 15.59], [-12.68, -2.177, 15.508], [-4.777, 2.806, 15.539], [-5.246, -2.105, 15.505], [-8.242, 2.538, 17.141], [-12.003, 5.642, 17.101], [-11.241, -0.301, 17.015], [-15.219, 2.767, 17.047], [-14.901, -2.244, 16.952], [-18.735, -0.427, 17.048], [-10.625, 3.333, 16.527], [-14.382, 5.457, 16.384], [-14.004, 0.259, 16.371], [-17.939, 2.379, 16.392], [-17.505, -2.838, 16.263], [-21.645, -0.636, 16.49], [-6.003, 2.463, 18.25], [-9.883, 5.23, 18.358], [-8.831, -0.61, 18.327], [-12.846, 1.573, 18.22], [-12.572, -4.33, 18.492], [-16.526, -1.31, 18.568], [-10.176, 1.588, 18.459], [-13.44, 4.052, 18.547], [-12.719, -1.84, 18.364], [-16.777, 1.188, 18.298], [-15.146, -4.474, 18.229], [-18.739, -2.71, 18.5], [-10.413, 2.293, 20.786], [-14.245, 4.892, 20.786], [-12.968, -1.172, 20.786], [-16.8, 1.427, 20.786], [-15.522, -4.636, 20.786], [-19.355, -2.038, 20.786], [-10.4, 4.883, 20.786], [-14.232, 7.482, 20.786], [-12.955, 1.418, 20.786], [-16.787, 4.017, 20.786], [-15.509, -2.047, 20.786], [-19.342, 0.552, 20.786], [-8.497, 0.994, 22.211], [-12.329, 3.593, 22.211], [-11.051, -2.471, 22.211], [-14.884, 0.128, 22.211], [-13.606, -5.936, 22.211], [-17.438, -3.337, 22.211], [-8.484, 3.584, 22.211], [-12.316, 6.183, 22.211], [-11.038, 0.119, 22.211], [-14.871, 2.718, 22.211], [-13.593, -3.346, 22.211], [-17.426, -0.747, 22.211], [-9.135, 4.026, 24.568], [-12.968, 6.625, 24.568], [-11.69, 0.561, 24.568], [-15.522, 3.16, 24.568], [-14.245, -2.904, 24.568], [-18.077, -0.305, 24.568], [-11.677, 3.151, 24.568], [-15.509, 5.75, 24.568], [-14.232, -0.314, 24.568], [-18.064, 2.285, 24.568], [-16.787, -3.779, 24.568], [-20.619, -1.18, 24.568], [-7.219, 2.726, 25.992], [-11.051, 5.325, 25.992], [-9.774, -0.738, 25.992], [-13.606, 1.86, 25.992], [-12.329, -4.203, 25.992], [-16.161, -1.605, 25.992], [-9.761, 1.852, 25.992], [-13.593, 4.45, 25.992], [-12.316, -1.613, 25.992], [-16.148, 0.985, 25.992], [-14.871, -5.078, 25.992], [-18.703, -2.48, 25.992]]}, "work_of_adhesion_is_capped": "The calculated work to part is larger than the metal's own work of cohesion, so the work of adhesion is the latter. The work to part is the interface's, and a margin of under about 0.1 J/m² doesn't settle which would break first.", "notes_on_the_results": {"warnings": ["The first layer's atoms have moved sideways against one another by 1.0 Å in rms, so that layer has turned or rearranged under the rest of the film, and the results are for that structure. In PET-MAD this placing takes 2.93 J/m² to part, against a median of 2.88 for all 16.", "The ceramic's top, from which the height is taken, is at its highest Mo, and 0.29 Å above the bare face's. Of the atoms in its outer 1 Å, 8 of 12 Mo have risen by 0.11 to 0.29 Å and 6 of 6 C have sunk by 0.21 to 0.34 Å. The rest have kept their heights within 0.1 Å.", "Ga(010) is a costly face of α-Ga (1.32 J/m², against 0.75 for (100) by the same method), so it overstates how strongly gallium can hold.", "By PET-MAD's energies of known phases, these two would react, by 0.05 eV an atom. This is their contact before any new phase has grown."]}, "run_times": ["search of a film's placings with PET-MAD (180 atoms): 240 s on 16 vCPUs (AMD EPYC).", "r²SCAN+rVV10 relaxation of a slab, 6 runs (72 to 180 atoms): 112 to 2,361 s each on 16 vCPUs (Intel Xeon)."]}